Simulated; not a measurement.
{"material": "amorphous SiO₂/largely crystalline HfO₂ with an oxide layer of Ga, at 10.9×10¹⁴ cations/cm²", "family": "thinner and thicker dipole layers between amorphous silica and largely crystalline hafnia", "design": {"dopant": "Ga", "codopant": null, "share": 50, "cations": 12}, "added_cations_1e14_per_cm2": {"Ga": 10.88}, "method": "Learned potentials made this structure. NEP89 quenched the two films, and PET-MAD relaxed them, and then, with every mass set to 25 u, melted the middle of the stack at 5000 K, held it at 3200 K for 4.5 ps, cooled it to 1400 K in 9 ps and then to 100 K, and relaxed it. r²SCAN at 500 eV (PAW, Γ point, dipole correction) then relaxed it for up to 12 steps, towards 0.12 eV/Å. Atoms tagged 0 stayed where the potentials put them, and those tagged 2 moved as one body. The undoped stacks' and crystalline oxides' values were calculated beforehand in the DFT code, with the same PAW files. A threshold shift is the vacuum step of a blank, which is the same stack with a layer of HfO₂, less this stack's. The blank's layer has as many cations as this one. What HSE06 adds to the blank is taken from a blank with eight. No cell was tested for whether bonds still join the silica to the hafnia.", "check_against_measurements": "At this dose the method failed its check. With La, Al and Y, mean shifts from the blank were 0.37 V off, where predicting no shift gives 0.29, though the three came out in the measured order. From the stack with no layer, which wasn't the check's zero, they were 0.20 V off. The measured values were interpolated or scaled from other doses, and the other elements and quantities are unchecked at this one. No measured shift was compared for Ga.", "limits": "There is no silicon channel, gate metal or fixed charge, and the layer was put at the interface by hand. The potentials have no explicit long-range electrostatics. PET-MAD's energies favour large dipoles more than r²SCAN's do, so it probably exaggerates differences between layers. The slab's free faces can set its gap. The melt's height is fixed by an assumed volume for each oxide, which the added thickness mostly repeats.", "note": "This is one small glass. Its step scatters from glass to glass by 0.6 to 1.2 V, depending on the layer, so only the mean of many is a prediction. A state's shares are as the DFT code divides it among the atoms, and another division would give other shares.", "zero_of_the_shifts": "The blank only adds HfO₂ to HfO₂, which should shift nothing, yet its vacuum step lies 0.41 ± 0.05 V from that of the stack with no layer, for an unknown cause. So the zero of these shifts is unsure by about that much, and those from the blank were mostly more negative than the measured ones.", "threshold_shift_of_all_cells_V": {"mean": 0.132, "standard_error": 0.076, "cells": 128, "mean_from_the_stack_with_no_layer": 0.542}, "r2SCAN": {"vacuum_step_hafnia_less_silica_eV": -1.943, "slab_gap_eV": 3.24, "highest_filled_state_shares": {"O": 0.96, "Si": 0.02, "Hf": 0.01, "Ga": 0.02}, "lowest_empty_state_shares": {"O": 0.56, "Si": 0.04, "Hf": 0.03, "Ga": 0.38}, "threshold_shift_V": -0.04, "largest_force_left_eV_per_angstrom": 0.048, "dopants": {"Ga": {"effective_coordination_number": 4.02, "oxygen_bond_angstrom": 1.867, "share_of_its_oxygens_on_Si": 0.52, "share_of_its_oxygens_on_Hf": 0.32}}, "Si_O_Si_bridges": 40, "oxygens_on_one_Si": 16, "O_O_bonds": 0}, "structure_from_the_learned_potentials": {"cell_angstrom": [10.5, 10.5, 30.0], "elements": "O Si O O O O O O O O O O O Si Si Si O O Si Si O O O O Si Si O Si Si O Si O Si O O O O Si O Si Si O O O Si O O O O O Si O O O O O O O Si O Si O Si O O Si Si Si Si O O O Hf O O Hf Hf O O O O O O O O O O O O Hf O O O Hf O Hf O O O O O O Hf O Hf O O Hf Hf Hf O O Hf O O O Hf Hf O O O O Hf O Hf Hf O Hf O Hf O Hf O O Hf Hf O O O Hf O O O Hf Ga Ga Ga Ga Ga O O O O O O Ga Ga O O O Ga O Ga Ga O Ga Ga O O O O O O O", "tags": "011001110001000011001101111100011001001110000010100101100001111000110011111211222221112122211112112122211122112122221122112121221122211222111212111111111111111111111111111111", "positions_angstrom": [[9.02, 7.674, 6.272], [8.928, 5.251, 16.953], [2.174, 2.497, 14.541], [6.569, 7.898, 8.882], [5.704, 0.952, 7.924], [5.766, 1.812, 12.322], [7.446, 2.383, 14.897], [2.684, 1.875, 9.762], [7.184, 9.766, 6.334], [5.627, 4.313, 5.706], [6.888, 3.154, 7.591], [1.543, 3.256, 11.723], [9.786, 10.264, 6.232], [10.114, 6.482, 6.61], [3.222, 9.884, 6.552], [6.782, 3.162, 5.963], [9.687, 3.938, 16.392], [3.129, 6.52, 10.984], [4.653, 4.762, 6.972], [9.652, 3.538, 6.247], [5.651, 6.018, 10.604], [0.635, 6.702, 10.588], [3.261, 10.345, 8.104], [8.505, 0.369, 12.855], [4.344, 5.584, 11.476], [1.973, 6.172, 9.898], [1.842, 9.898, 10.421], [3.974, 6.202, 14.612], [9.175, 4.836, 8.869], [6.327, 1.685, 5.472], [5.993, 0.391, 6.4], [7.387, 9.908, 10.544], [0.665, 10.045, 11.556], [0.166, 2.249, 6.105], [3.303, 5.57, 6.547], [1.969, 8.779, 19.073], [5.41, 5.811, 7.938], [2.508, 6.942, 6.964], [0.028, 8.643, 12.223], [6.663, 2.607, 11.244], [7.838, 8.682, 9.582], [2.224, 7.022, 8.557], [3.272, 8.268, 6.472], [9.987, 6.098, 8.202], [8.67, 9.215, 6.763], [1.891, 0.118, 5.931], [8.707, 7.7, 10.522], [4.352, 3.371, 7.808], [8.043, 1.919, 10.8], [10.084, 5.055, 5.8], [0.534, 0.724, 6.634], [9.639, 4.307, 10.308], [1.067, 7.062, 6.253], [5.292, 6.741, 15.496], [5.811, 2.841, 9.928], [8.748, 9.251, 8.384], [8.274, 3.358, 5.391], [9.363, 3.619, 7.83], [5.638, 2.512, 8.397], [3.936, 4.022, 11.191], [8.45, 0.426, 11.238], [7.172, 3.892, 12.232], [9.941, 7.265, 11.484], [4.597, 10.316, 5.832], [0.81, 0.624, 8.264], [6.348, 6.304, 9.138], [2.563, 3.348, 10.509], [3.418, 3.181, 15.391], [2.168, 0.381, 9.154], [7.698, 5.417, 9.133], [2.798, 7.298, 14.666], [2.039, 4.575, 9.538], [0.427, 7.384, 19.04], [0.568, 7.848, 16.964], [9.294, 8.743, 18.661], [2.023, 0.745, 24.176], [1.915, 10.096, 20.486], [2.161, 6.279, 18.876], [3.772, 7.144, 24.608], [3.772, 9.951, 24.549], [7.271, 9.953, 24.557], [7.274, 1.894, 24.607], [3.773, 4.702, 24.554], [9.103, 9.6, 15.697], [7.196, 3.512, 20.906], [3.825, 6.192, 20.774], [9.013, 4.748, 22.6], [1.941, 3.488, 19.009], [9.022, 7.47, 22.793], [9.022, 0.748, 24.179], [5.521, 9.996, 22.595], [7.618, 0.633, 19.977], [9.552, 5.767, 18.416], [5.735, 10.123, 20.518], [0.278, 8.728, 20.919], [2.023, 5.996, 24.181], [7.383, 6.028, 20.455], [3.476, 4.79, 15.316], [9.012, 9.997, 22.595], [2.365, 10.218, 16.096], [7.27, 4.704, 24.562], [5.522, 4.748, 22.6], [5.524, 0.747, 24.18], [5.494, 10.216, 15.844], [5.615, 5.137, 20.456], [3.79, 9.039, 20.941], [3.772, 1.892, 24.607], [0.273, 3.333, 23.081], [0.246, 2.408, 19.252], [2.058, 4.975, 20.494], [2.02, 4.744, 22.598], [0.161, 0.725, 20.327], [3.774, 8.582, 23.078], [2.023, 2.218, 22.789], [5.523, 7.469, 22.795], [2.02, 9.993, 22.594], [3.748, 7.612, 19.235], [8.978, 4.904, 20.422], [0.27, 9.952, 24.546], [0.274, 7.144, 24.607], [5.257, 1.508, 20.181], [0.229, 6.058, 20.619], [0.273, 8.581, 23.077], [4.522, 5.81, 13.106], [7.273, 3.338, 23.084], [8.996, 9.742, 20.409], [7.274, 7.146, 24.609], [3.773, 3.333, 23.08], [0.292, 3.552, 20.975], [4.035, 10.265, 17.359], [0.274, 1.893, 24.606], [9.021, 5.998, 24.184], [5.525, 2.22, 22.795], [3.65, 8.257, 17.169], [3.844, 2.58, 19.033], [5.524, 5.997, 24.185], [9.023, 2.221, 22.793], [0.272, 4.702, 24.552], [5.289, 1.541, 17.704], [6.98, 2.357, 19.132], [3.696, 3.59, 20.874], [2.023, 7.467, 22.791], [10.282, 1.466, 15.17], [7.272, 8.587, 23.081], [9.094, 4.476, 12.006], [2.117, 8.241, 16.097], [6.192, 8.495, 15.419], [1.499, 1.362, 16.048], [0.964, 2.259, 13.057], [9.033, 6.477, 15.925], [5.094, 9.33, 18.825], [9.938, 0.165, 10.691], [4.933, 2.653, 15.016], [7.106, 8.454, 13.888], [3.008, 2.462, 16.817], [9.365, 0.685, 16.631], [6.26, 6.362, 17.187], [8.932, 3.208, 19.1], [7.1, 8.012, 16.962], [9.846, 3.297, 13.255], [9.062, 8.076, 16.807], [7.816, 1.354, 17.302], [6.313, 1.436, 16.138], [6.195, 2.917, 13.673], [1.092, 0.474, 12.786], [8.54, 9.471, 13.925], [9.226, 2.987, 14.94], [5.485, 3.807, 18.904], [9.4, 6.188, 12.54], [7.281, 8.828, 20.982], [0.36, 1.182, 17.602], [2.911, 0.745, 19.066], [7.337, 4.9, 17.174], [5.267, 6.4, 18.696]]}, "structure_after_r2SCAN": {"cell_angstrom": [10.5, 10.5, 30.0], "elements": "O Si O O O O O O O O O O O Si Si Si O O Si Si O O O O Si Si O Si Si O Si O Si O O O O Si O Si Si O O O Si O O O O O Si O O O O O O O Si O Si O Si O O Si Si Si Si O O O Hf O O Hf Hf O O O O O O O O O O O O Hf O O O Hf O Hf O O O O O O Hf O Hf O O Hf Hf Hf O O Hf O O O Hf Hf O O O O Hf O Hf Hf O Hf O Hf O Hf O O Hf Hf O O O Hf O O O Hf Ga Ga Ga Ga Ga O O O O O O Ga Ga O O O Ga O Ga Ga O Ga Ga O O O O O O O", "tags": "011001110001000011001101111100011001001110000010100101100001111000110011111211222221112122211112112122211122112122221122112121221122211222111212111111111111111111111111111111", "positions_angstrom": [[9.02, 7.674, 6.272], [9.118, 4.989, 16.86], [2.302, 2.341, 14.472], [6.569, 7.898, 8.882], [5.704, 0.952, 7.924], [5.847, 1.724, 12.266], [7.56, 2.199, 14.851], [2.679, 1.857, 9.746], [7.184, 9.766, 6.334], [5.627, 4.313, 5.706], [6.888, 3.154, 7.591], [1.539, 3.216, 11.702], [9.786, 10.264, 6.232], [10.114, 6.482, 6.61], [3.222, 9.884, 6.552], [6.782, 3.162, 5.963], [9.883, 3.657, 16.356], [3.144, 6.463, 10.984], [4.653, 4.762, 6.972], [9.652, 3.538, 6.247], [5.665, 5.99, 10.591], [0.669, 6.774, 10.602], [3.261, 10.345, 8.104], [8.534, 0.264, 12.859], [4.364, 5.508, 11.427], [1.976, 6.17, 9.896], [1.842, 9.848, 10.393], [4.12, 6.005, 14.554], [9.175, 4.836, 8.869], [6.327, 1.685, 5.472], [5.993, 0.391, 6.4], [7.382, 9.887, 10.546], [0.672, 9.998, 11.525], [0.166, 2.249, 6.105], [3.303, 5.57, 6.547], [2.162, 8.467, 18.96], [5.41, 5.811, 7.938], [2.508, 6.942, 6.964], [-0.072, 8.616, 12.295], [6.726, 2.567, 11.216], [7.838, 8.674, 9.577], [2.224, 7.022, 8.557], [3.272, 8.268, 6.472], [9.987, 6.098, 8.202], [8.67, 9.215, 6.763], [1.891, 0.118, 5.931], [8.702, 7.677, 10.518], [4.352, 3.371, 7.808], [8.112, 1.881, 10.784], [10.084, 5.055, 5.8], [0.534, 0.724, 6.634], [9.655, 4.32, 10.306], [1.067, 7.062, 6.253], [5.483, 6.534, 15.369], [5.866, 2.85, 9.919], [8.748, 9.251, 8.384], [8.274, 3.358, 5.391], [9.363, 3.619, 7.83], [5.638, 2.512, 8.397], [3.933, 3.966, 11.101], [8.458, 0.381, 11.252], [7.232, 3.822, 12.242], [9.912, 7.199, 11.474], [4.597, 10.316, 5.832], [0.81, 0.624, 8.264], [6.348, 6.304, 9.138], [2.536, 3.332, 10.472], [3.555, 2.992, 15.33], [2.168, 0.381, 9.154], [7.698, 5.417, 9.133], [2.938, 7.088, 14.578], [1.987, 4.573, 9.531], [0.615, 7.078, 18.942], [0.75, 7.572, 16.872], [9.491, 8.451, 18.539], [2.228, 0.419, 24.052], [2.12, 9.781, 20.359], [2.345, 5.97, 18.771], [3.977, 6.818, 24.484], [3.977, 9.625, 24.425], [7.476, 9.627, 24.432], [7.479, 1.568, 24.483], [3.978, 4.376, 24.43], [9.377, 9.312, 15.519], [7.394, 3.187, 20.783], [4.024, 5.863, 20.651], [9.218, 4.422, 22.476], [2.13, 3.18, 18.916], [9.226, 7.144, 22.669], [9.227, 0.422, 24.055], [5.726, 9.67, 22.471], [7.822, 0.312, 19.843], [9.723, 5.487, 18.33], [5.942, 9.8, 20.392], [0.475, 8.408, 20.797], [2.228, 5.67, 24.057], [7.58, 5.7, 20.348], [3.64, 4.602, 15.287], [9.216, 9.671, 22.471], [2.557, 9.976, 15.988], [7.475, 4.378, 24.438], [5.726, 4.422, 22.476], [5.729, 0.421, 24.056], [5.703, 9.917, 15.695], [5.816, 4.81, 20.329], [3.997, 8.714, 20.816], [3.977, 1.566, 24.482], [0.478, 3.007, 22.957], [0.444, 2.095, 19.132], [2.253, 4.661, 20.376], [2.225, 4.418, 22.474], [0.369, 0.408, 20.196], [3.979, 8.256, 22.954], [2.228, 1.892, 22.665], [5.728, 7.143, 22.671], [2.225, 9.667, 22.47], [3.941, 7.293, 19.116], [9.178, 4.584, 20.306], [0.475, 9.626, 24.422], [0.478, 6.818, 24.482], [5.474, 1.185, 20.049], [0.429, 5.736, 20.519], [0.478, 8.255, 22.953], [4.609, 5.622, 13.042], [7.478, 3.012, 22.96], [9.199, 9.432, 20.283], [7.479, 6.82, 24.485], [3.978, 3.007, 22.956], [0.482, 3.226, 20.858], [4.257, 9.946, 17.229], [0.479, 1.567, 24.482], [9.226, 5.672, 24.06], [5.73, 1.894, 22.671], [3.809, 7.958, 17.065], [4.04, 2.267, 18.909], [5.728, 5.671, 24.061], [9.228, 1.895, 22.669], [0.476, 4.376, 24.428], [5.461, 1.226, 17.562], [7.183, 2.033, 19.012], [3.9, 3.256, 20.757], [2.227, 7.141, 22.667], [10.447, 1.262, 15.065], [7.477, 8.261, 22.957], [9.143, 4.387, 12.021], [2.273, 8.017, 16.007], [6.477, 8.238, 15.214], [1.682, 1.124, 15.944], [1.039, 2.181, 13.04], [9.267, 6.185, 15.805], [5.294, 9.013, 18.7], [9.936, 0.084, 10.674], [5.045, 2.44, 14.947], [7.431, 8.205, 13.72], [3.159, 2.241, 16.738], [9.562, 0.376, 16.484], [6.461, 6.136, 17.055], [9.133, 2.889, 18.989], [7.333, 7.761, 16.795], [9.912, 3.193, 13.24], [9.293, 7.804, 16.65], [8.012, 1.035, 17.17], [6.5, 1.127, 16.019], [6.307, 2.77, 13.654], [1.142, 0.396, 12.747], [8.899, 9.208, 13.686], [9.335, 2.755, 14.908], [5.685, 3.487, 18.773], [9.435, 6.111, 12.532], [7.49, 8.514, 20.859], [0.543, 0.871, 17.481], [3.121, 0.426, 18.952], [7.521, 4.66, 17.037], [5.478, 6.108, 18.575]]}, "run_times": ["melt and quench of 2 cells with the learned potential PET-MAD, 64 runs (174 atoms): 2,351 to 6,699 s each on 4 vCPUs (AMD EPYC, Intel Xeon).", "r²SCAN relaxation, 128 runs (174 atoms): 99 to 1,350 s each on 16 vCPUs (AMD EPYC, Intel Xeon).", "HSE06 single point, 4 runs (174 atoms): 418 to 975 s each on 16 vCPUs (AMD EPYC, Intel Xeon)."]}